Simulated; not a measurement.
{"formula": "RuAl4", "space_group": "Cm", "property": "electric field gradients and quadrupole couplings", "method": {"name": "r²SCAN", "program": "dft", "known_error": "In our tests on 74 crystals, 83 quadrupole couplings of various elements lay typically 10% from the measured ones, and within 25% four times in five, though small ones can be far off."}, "notes": ["The gradients are for atoms at rest. Vzz is the tensor's principal value of largest size. A coupling is the size of eQVzz/h, for the isotope's tabulated quadrupole moment Q (Stone, IAEA, INDC(NDS)-0833, 2021). A site's number counts its element's sites in the structure's order."], "caution": "Some of these results are doubtful; see the notes after them.", "structure": {"cell": {"a": 5.109, "b": 17.679, "c": 5.03, "beta": 100.52}, "sites": [["Ru", "2a", 0, 0, 0], ["Ru", "4b", 0.1458, 0.3574, 0.6659], ["Al", "2a", 0.493, 0, 0.8556], ["Al", "2a", 0.8385, 0, 0.4851], ["Al", "4b", 0.1543, 0.1195, 0.7792], ["Al", "4b", 0.2798, 0.228, 0.3994], ["Al", "4b", 0.3095, 0.3727, 0.1887], ["Al", "4b", 0.3295, 0.0739, 0.3202], ["Al", "4b", 0.4559, 0.2481, 0.9237]], "relaxed_in": "r²SCAN", "starting_structure": "a guess, made by putting other elements into another crystal's structure, and relaxing or resizing it with learned potentials"}, "values": {"sites": {"Ru1": {"Vzz_1e21_V_per_m2": -3.55, "asymmetry": 0.46, "isotope": "101Ru", "quadrupole_coupling_size_MHz": 39.5, "highest_NQR_line_MHz": 11.4}, "Ru2": {"Vzz_1e21_V_per_m2": 3.77, "asymmetry": 0.71, "isotope": "101Ru", "quadrupole_coupling_size_MHz": 42.0, "highest_NQR_line_MHz": 11.6}, "Al1": {"Vzz_1e21_V_per_m2": -2.52, "asymmetry": 0.54, "Vzz_axis": "along a", "isotope": "27Al", "quadrupole_coupling_size_MHz": 8.92, "highest_NQR_line_MHz": 2.54}, "Al2": {"Vzz_1e21_V_per_m2": -2.71, "asymmetry": 0.3, "Vzz_axis": "at 14° to its shortest bond (to Ru)", "isotope": "27Al", "quadrupole_coupling_size_MHz": 9.6, "highest_NQR_line_MHz": 2.83}, "Al3": {"Vzz_1e21_V_per_m2": 2.36, "asymmetry": 0.69, "Vzz_axis": "at 79° to its shortest bond (to Ru)", "isotope": "27Al", "quadrupole_coupling_size_MHz": 8.36, "highest_NQR_line_MHz": 2.33}, "Al4": {"Vzz_1e21_V_per_m2": -2.04, "asymmetry": 0.33, "Vzz_axis": "towards a neighbouring Ru", "isotope": "27Al", "quadrupole_coupling_size_MHz": 7.23, "highest_NQR_line_MHz": 2.13}, "Al5": {"Vzz_1e21_V_per_m2": -2.18, "asymmetry": 0.62, "Vzz_axis": "at 28° to its shortest bond (to Ru)", "isotope": "27Al", "quadrupole_coupling_size_MHz": 7.71, "highest_NQR_line_MHz": 2.17}, "Al6": {"Vzz_1e21_V_per_m2": -3.96, "asymmetry": 0.46, "Vzz_axis": "towards a neighbouring Ru", "isotope": "27Al", "quadrupole_coupling_size_MHz": 14.0, "highest_NQR_line_MHz": 4.05}, "Al7": {"Vzz_1e21_V_per_m2": -1.1, "asymmetry": 0.38, "Vzz_axis": "at 48° to its shortest bond (to Al)", "isotope": "27Al", "quadrupole_coupling_size_MHz": 3.9, "highest_NQR_line_MHz": 1.14}}}, "ground_state": {"method": "r²SCAN", "program": "dft", "energy_above_hull_meV_per_atom": 47, "magnetic_order": "none"}, "notes_on_the_results": {"notes": ["By Löwdin's projections, Al1's p orbital along the axis of Vzz holds 0.78 electrons, and the two across it 0.66 each on average; Al2's p orbital along the axis of Vzz holds 0.80 electrons, and the two across it 0.66 each on average; Al6's p orbital along the axis of Vzz holds 0.80 electrons, and the two across it 0.67 each on average. These counts move charge from anions to cations, so they compare only between sites with like neighbours, and to about 0.03 electron. In our tests an imbalance of under 0.2 electron followed the gradient poorly.", "At Ru1 and Ru2, a coarser mesh of k-points may change the gradient by up to a quarter, or by 0.04 × 10²¹ V/m² where it is small."]}, "run_times": {"this_property": ["r²SCAN single point with electric field gradients, 2 runs (15 atoms): 17 s (448 k-points) and 26 s (880 k-points) on 16 vCPUs (AMD EPYC).", "r²SCAN single point (15 atoms, 448 k-points): 21 s on 16 vCPUs (AMD EPYC).", "Together these used 17 vCPU-minutes."]}}